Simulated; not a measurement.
{"film": "Ni", "face": "Ni(111)", "precursor": "NiCp2", "co_reactants": ["O2", "H2"], "abbreviations": {"CpH": "cyclopentadiene, C5H6", "Cp": "cyclopentadienyl, C5H5"}, "about": "A calculated cycle of thermal atomic layer deposition (ALD), in growth on one face of the film itself, so it says nothing of nucleation on another material. Its values are calculated, and use a measurement only where they say so. The precursor and the process may never have been tried, and volatility wasn't calculated. * marks an adsorbed species, (g) a gas and (s) a solid. Formulas show which atoms are joined, and no multiple bonds.", "caveat": "In rev-vdW-DF2's tests of this slab with Cl, CO and an adatom, a finer k-mesh than the energies' moved an energy of adsorption by up to 0.01 eV (0.8%), a wider cell (where the site was the same) by 0.007 eV (0.4%), and more held layers by 0.01 eV (0.6%), where the percentages are of those energies' mean size. r²SCAN+rVV10 makes the clean slab a stronger magnet than rev-vdW-DF2 does (0.81 μB an atom against 0.65), and can stand apart on it: counted from CH₄ and H₂, it puts a C atom 0.48 eV higher, against at most 0.13 on the pure metals without spin.", "series": ["Thermal ALD on Ni(111) with O2 and then H2, in which the metal's precursor changes", "Thermal ALD on Ni(111) from NiCp2, in which the co-reactant changes", "Thermal ALD from NiCp2 and O2 and then H2, in which the film or its face changes"], "conditions": "NiCp2 at 10 Pa for 2 s, then O2 at 100 Pa for 10 s, then H2 at 100 Pa for 10 s, each followed by 5 s in vacuum.", "method": {"slab": "The slab was cut from the crystal at rev-vdW-DF2's lattice (a = 3.497 Å), and is 6.1 Å thick, with its lowest 50% of atoms held. It's a magnet in rev-vdW-DF2, with up to 0.7 μB on an atom, and the learned potentials that proposed its structures take no spin.", "dft": "Plane-wave PAW DFT in our DFT code. Each adsorbed fragment and each step was calculated alone on a slab about 11 to 14 Å wide. Learned potentials proposed poses and paths, and rev-vdW-DF2 gave the structures and the adsorbates' harmonic vibrations. r²SCAN+rVV10, optB88-vdW and RPBE are single points on those. optB88-vdW is close kin to rev-vdW-DF2, so their agreement shows little. RPBE has no dispersion, and can leave a molecule unbound on those structures, which acts as a false barrier to its landing, so its kinetics means little for bulky precursors.", "network": "The steps were listed by rule: the loss of each ligand, the scissions of small fragments, chosen transfers of H and of ligands, and the ways to volatile products. A step outside that list may be faster. A metal complex or silane that any of our cycles doses is taken only in the pose in which it lands, even where a step makes it on the face. Some have a form that is lower by 0.2 to about 2 eV, so such a step can be far too slow. A larger ligand breaks down only by the one or two routes that a rough search with the learned potential PET-MAD found easiest, and takes H in one order. That choice matters: for one Ru precursor, adding other cycles' carbon fragments cut the growth 7 to 600 times, and the precursor's own deposition thousands of times.", "rates": "Harmonic transition-state theory, on the adsorbates' own modes less a saddle's lowest, with those under 50 cm⁻¹ raised to that, and ideal gases with their full entropy. There's no tunnelling, and equivalent paths count once. Diffusion and a molecule's landing in its adsorbed state are assumed to have no barrier. An atom joins or leaves a solid, with no barrier, as a bare adatom. On a flat face a lone one usually lies well above the solid, so the last ligand may leave more easily at a real step or island. A metal atom can also do so with one of the face's O, as at a kink, and in a further run with one halogen. Either can give etching, which may or may not be real. Where DFT's layers of a compound film's own elements, or of Al or Zn, gather into islands, atoms also pass straight between those and the solids, which can speed etching as well as growth, though a step's values are a lone adatom's. Other atoms first have to leave theirs.", "simulation": "Our own mean-field rate equations, with 15 sites a nm² and nothing fitted to measurements, ran from the clean face for up to 100 cycles. Residues can go on building up for thousands, so even a growth that isn't marked as still changing may later fall, or stop. By-products never return, one with a metal, Si or B but no C or H leaves no faster than its vapour pressure in that functional allows (where it isn't also a reactant, and the calculated solids and 100 Pa of O2 can make it up; RPBE's is often many powers of ten above the others', and can give false etching), and the face keeps its structure. In a cycle, residues stay on top and block the face, and a solid that their chemical potentials favour is only noted. The precursor was also run by itself, on the steps that all its cycles on this face share, and once more with its metal's carbides, nitrides, oxides and phosphides free to grow and one atomic layer of the film within reach. Any carbon of its own can also become graphite, with no barrier, in a third such run, and in no other. In those three its own O, and its N except on a nitride, are crowded as its other fragments are. No other solid has a surface of its own, so the model can miss the growth of an oxide that ends a real window. The cycles ended sooner only where they repeated exactly, or were very slow to integrate. Any others are marked as still changing if their deposit varied by over 5% plus 0.005 atoms a nm² in the last 30, unless they swing. A swing's mean can depend on the time steps. Bare foreign adatoms that are under 1e-20 a site name no solid, unless the face also holds islands of them, or bare carbon chains.", "crowding": "A fragment's binding weakens as in DFT's layers of it, or of one with the same two or more atoms other than H, and steeply beyond the densest, which a small cell can make too sharp for a large ligand. Any other, and NH3, is raised by the layer's spreading pressure times its van der Waals footprint, and if it's volatile by at most its binding. Any attraction in DFT's layers is left out, unless single atoms gather into islands. A gas with a calculated vapour pressure counts as volatile above 1e-4 Pa, a sharp switch that can itself start or stop the growth. Only this cycle's own layers lend their curves, so another cycle on this face may crowd the same fragment differently. A molecule that may lie on top of the layer takes almost no room, so one that evaporates slowly can pile up past a layer. A metal complex's saddle is raised as its reactants are, and any other by the mean of its two sides. There are no hydrogen bonds between unlike species, so NH3 and H2O are hindered too much. In 5678 of our rev-vdW-DF2 calculations of a fragment or a saddle in a layer of another, made after this rule was chosen, the mean rise was 0.52 eV, and 0.80 eV by this rule, whose mean error was 0.50 eV (77% of the rises' mean size). 40% of those layers were of O, CO, Cl or F, and 75% on pure metals. A full layer can jam, since a step's products need their whole size in it, which can give a false lack of growth. Growth can be very sensitive to those sizes: making one residue 7% smaller cut one cycle's a hundredfold, and giving fragments that differ only in H their own sizes, in place of one, moved some onsets by over 200 K, in several functionals alike. The model also assumes that H crowds only H, that bare metal atoms crowd only each other, that a co-reactant's own O, N, halogen, Si, B, Al or Zn species crowd only each other (but for O beside a halide or oxide precursor), and that all the rest crowd each other. In DFT's layers those groups do crowd each other. The assumption stands in for a real layer's defects and for reactions on top of it, so the groups' amounts can add up to more than a real face holds. One further run has a single group. Where a layer was calculated in two cells, and its lone fragment binds more strongly in the wider one than in the narrower, that gain is left out, as is any smaller repulsion."}, "checks_against_measurements": ["This model missed our pass mark against published processes (70% of each outcome right, and temperatures within 50 K, better than guessing their median and 75% in order). So did an earlier version, whose cases guided its changes. It ran at its own doses, on flat faces, and is fitted to no case, but wasn't built blind to any. Growth counted, self-limited or not, at any temperature that the paper tried, unless one foreign solid stayed favoured. The figures are rev-vdW-DF2's. Its new cases are too few for a pass. Of 6 processes that grew the metal, it grew it in 3, but all of those are just old cases with one more dose. In 6 that grew an oxide or a nitride, it grew no metal, but nothing else either. For 7 precursors, its temperatures of decomposition were a mean 219 K from the published ones (42% of the absolute temperature; +162 K with its sign), or 120 K (23%; +40 K) if their carbon can become graphite, against 85 K for guessing their median. Many of the published ones are only upper bounds, and one is disputed. On the old cases, which are no test of the changes, it grew the metal in 19 of the 24 that did (RPBE in 4, and rev-vdW-DF2 in 2 if every adsorbate crowds every other), and wrongly in 3 of the 11 that didn't. It was off by 78 K (16%; +58 K) in 18 lowest reported temperatures of growth, against 47 K for guessing, and by 267 K (50%; +255 K) in 8 of decomposition, or 126 K (24%; +37 K) with graphite, against 86 K. Temperatures outside 50 to 650 °C count as those ends, and without graphite 9 of the 15 precursors didn't decompose below 650 °C. Most of the processes that grew the metal burn the ligands of Ru, Rh or Ir, and none confirms the model's growth from a chloride, or of a silicide or an aluminide.", "The model also missed our pass mark on published processes for Co, Cu, Ni, Pt, W and four nitrides, with no silicide or aluminide among them. They were listed beforehand, but the model was then changed after runs on closely related cycles, and a few weren't calculated. In rev-vdW-DF2 it grew the metal in 13 of 15 that did (7 if every adsorbate crowds every other, and 4 in RPBE), though two of those were only a Cu precursor's own decomposition. The count stayed at 13 until more of nitrogen's steps were added, which made it 14, but that came after these results had been seen, so the gain is no test. It grew the metal in just 2 of 12 more that had been set aside as poorer tests. It grew a conducting nitride in 2 of 10 that did, and only from 450 °C. Of 28 that gave an oxide, another nitride or nothing, it wrongly grew the conductor in 11 (4 with that crowding), and nothing in 14. With O₂ or O₃ as the only co-reactant, all 12 processes of Co, Cu, Ni and W really gave oxides, but it gave the metal in 7. It was off by a mean 122 K (23% of the absolute temperature; +89 K with its sign) in 11 lowest reported temperatures of growth, most of all on the nitrides, against 79 K for guessing their median. In 11 temperatures of decomposition, many only bounds and none on Cu or Ni, it was off by 264 K (51%; +264 K), or 135 K (26%; +84 K) with graphite, against 66 K. Those figures count as 650 °C the 2 that didn't grow below that, and the 7 that didn't decompose (1 with graphite).", "Against the tabulated enthalpies of 26 whole reactions of 12 precursors (halides, carbonyls and RuO₄), for each molecule of precursor, the mean absolute error was 1.57 eV (47% of the mean size) in rev-vdW-DF2, 1.59 (47%) in r²SCAN+rVV10, 1.94 (57%) in optB88-vdW and 1.76 (52%) in RPBE. Every one was too far uphill in every method, so the methods' spread doesn't show this error. VASP repeated three of them in all but RPBE, and was a further 0.05 to 0.36 eV uphill (2% to 13% of the error). In rev-vdW-DF2, 93 differences between them of over 0.3 eV (5.1 on average) were 15% off, and 95% had the right sign. So rev-vdW-DF2 missed our pass mark (0.5 eV and 15%). For 3 that burn two precursors' ligands, the mean absolute error was 5.53 eV (8.9% of the mean size) in rev-vdW-DF2, 4.46 (7.1%) in r²SCAN+rVV10, 5.67 (9.1%) in optB88-vdW and 4.88 (7.8%) in RPBE. So rev-vdW-DF2 missed our pass mark (the same).", "Against 15 barriers of small molecules on Ru, Rh, Ir and NiAl, derived from measurements (three are those of functionals that match molecular beams, one of them RPBE), the mean absolute error was 0.41 eV (46% of the mean size) in rev-vdW-DF2, 0.50 (55%) in r²SCAN+rVV10, 0.35 (39%) in optB88-vdW and 0.16 (18%) in RPBE. On average rev-vdW-DF2 put the 7 from the gas 0.56 eV (77%) too low, the 5 splittings on the surface 0.29 eV (31%) too low and the 3 recombinations 0.28 eV (22%) too high. In rev-vdW-DF2, 29 differences between them of over 0.2 eV (0.87 on average) were 58% off, and 86% had the right sign. So rev-vdW-DF2 missed our pass mark (0.2 eV and 25%, with differences under 50% off and 85% right in sign). RPBE met it. Trends between faces are barely tested. No measured case had a halogen, a precursor or a large ligand, or was on Mo or a silicide.", "Against 9 binding energies of H, O and small molecules on Ru, Rh and Ir, derived from measurements, the mean absolute error was 0.33 eV (29% of the mean size) in rev-vdW-DF2, 0.49 (43%) in r²SCAN+rVV10, 0.33 (29%) in optB88-vdW and 0.29 (25%) in RPBE. In rev-vdW-DF2, all of them were too strong. RPBE's error is mostly that of NH₃ and two alkanes, which it binds too weakly or not at all. In rev-vdW-DF2, 7 differences between them of over 0.2 eV (0.61 on average) were 25% off, and 100% had the right sign. So rev-vdW-DF2 missed our pass mark (0.2 eV and 25%, with differences under 50% off and 85% right in sign). Trends between faces are barely tested. No measured case had a halogen, a precursor or a large ligand, or was on Mo or a compound."], "this_network": {"fragments": 81, "steps": {"with a saddle": 137, "with no saddle on their lowest proposed path": 1, "with an estimated top": 4}, "layers": 12}, "how_steps_are_given": "Each functional's list is the reaction energy and the barrier (electronic, in eV), and log10 of the rate constant per second at 200, 300 and 400 °C. All are for the bare face, and count from reactants that lie apart, so crowding changes them. A rate is the constant times each reactant's coverage, and a landing's is for one site at its dose's pressure. The bonds and the prefactor are rev-vdW-DF2's, and the prefactor goes with the electronic barrier at 300 °C. The lists of fastest steps rank only scissions, chosen transfers and desorption, and not additions or most other reverse steps, which may be faster.", "cycle": {"simulation": "rev-vdW-DF2's at 300 °C", "outcome": "self-limited growth", "its last cycle's balance for each Ni atom, to two figures, without traces but with side reactions, which an endless supply of gas can make huge": "NiCp2(g) + 2.6 H2(g) + 14 O2(g) → Ni(s) + 9.9 CO2(g) + 7.6 H2O(g)", "route": "One closed route along that cycle's net flows, for one unit of Ni. Others run beside it, so its net reaction needn't be the balance. On balance this route takes up no H2.", "net": {"reaction": "NiCp2(g) + 25/2 O2(g) → Ni(s) + 10 CO2(g) + 5 H2O(g)", "electronic energy, and free energy at 200, 300 and 400 °C with each gas at 1 bar, in eV": {"rev-vdW-DF2": [-53.71, -53.96, -54.1, -54.24], "r²SCAN+rVV10": [-52.92, -53.17, -53.31, -53.45], "optB88-vdW": [-53.77, -54.02, -54.16, -54.3], "RPBE": [-52.78, -53.03, -53.17, -53.31]}, "agreement": "The functionals agree on the sign at 300 °C, where they differ by up to 0.99 eV, or 2% of its mean size.", "by_other_methods": {"about": "Enthalpy at 298 K, partly from measurement. The gases and the solid's free atoms are in each method, in Gaussians, with rev-vdW-DF2's vibrations. The atoms condense by their elements' measured enthalpies of sublimation (CRC Handbook, 2000), and a compound forms from its elements in rev-vdW-DF2. It has no spin–orbit coupling, whose lowering of a heavy atom would put deposition further downhill. No rate or simulation uses it. Against the tabulated enthalpies of 12 reductions of gaseous halides and oxides by H₂, the mean absolute error was 0.46 eV (20% of the mean size) in ωB97M-V, 0.55 (23%) in ωB97M(2) and 0.35 (15%) in CCSD(T). So ωB97M-V missed our pass mark (0.5 eV and 15%). On the 26 reactions by which the slabs' methods were checked, the mean absolute error was 0.72 eV (21% of the mean size) in ωB97M-V, 0.85 (25%) in ωB97M(2) and 0.32 (9.4%) in CCSD(T). On the 3 that burn ligands, the mean absolute error was 1.68 eV (2.7% of the mean size) in ωB97M-V, 1.68 (2.7%) in ωB97M(2) and 0.32 (2.1%) in CCSD(T) (on the 1 that gave a value). No scored case had Rh or Ir. The double hybrid ωB97M(2) can break down on Ni and Co complexes: it gives 4.0 eV for Ni(CO)4 → Ni + 4 CO, over twice CCSD(T)'s 1.9. No scored case had Co.", "enthalpy_at_25_°C_eV": {"CCSD(T)": -55.95, "ωB97M-V": -55.57, "ωB97M(2)": -55.01}}}, "doses": [{"dose": "NiCp2", "sum": "NiCp2(g) → Ni(s) + 2 CCHCCHC* + 3 H2(g)", "steps": [{"step": "NiCp2(g) → NiCp2*", "rev-vdW-DF2": [-1.74, 0.0, 3.8, 3.7, 3.7], "r²SCAN+rVV10": [-1.64, 0.0, 3.8, 3.7, 3.7], "optB88-vdW": [-1.64, 0.0, 3.8, 3.7, 3.7], "RPBE": [0.05, 0.05, -1.2, -1.0, -0.8]}, {"step": "NiCp2* → Ni(Cp)* + (Cp)*", "note": "Its top isn't a converged saddle, but is held where a learned potential's was.", "rev-vdW-DF2": [-1.81, 0.5, 7.1, 7.9, 8.4], "r²SCAN+rVV10": [-1.78, 0.47, 7.4, 8.1, 8.7], "optB88-vdW": [-1.85, 0.55, 6.5, 7.4, 8.0], "RPBE": [-1.52, 0.67, 5.3, 6.4, 7.2], "log10_prefactor": 12.2}, {"step": "Ni(Cp)* → Ni* + (Cp)*", "rev-vdW-DF2": [0.13, 0.41, 8.2, 8.8, 9.2], "r²SCAN+rVV10": [0.18, 0.49, 7.2, 8.0, 8.6], "optB88-vdW": [0.22, 0.5, 7.1, 7.9, 8.5], "RPBE": [0.79, 1.14, 0.3, 2.3, 3.7], "bonds_at_the_saddle": "Ni–C 2.63 Å", "log10_prefactor": 12.3}, {"step": "(Cp)* → CHCHCHCHCH*", "times": "2", "rev-vdW-DF2": [0.52, 0.9, 3.6, 5.2, 6.3], "r²SCAN+rVV10": [0.49, 0.91, 3.6, 5.1, 6.3], "optB88-vdW": [0.61, 0.97, 2.9, 4.6, 5.8], "RPBE": [0.7, 1.02, 2.4, 4.2, 5.4], "bonds_at_the_saddle": "C–C 2.04 Å", "log10_prefactor": 13.2}, {"step": "CHCHCHCHCH* → CHCHCCHCH* + H*", "times": "2", "rev-vdW-DF2": [-0.2, 0.35, 10.6, 11.0, 11.4], "r²SCAN+rVV10": [-0.29, 0.24, 11.8, 12.1, 12.2], "optB88-vdW": [-0.19, 0.39, 10.2, 10.7, 11.1], "RPBE": [-0.16, 0.39, 10.1, 10.7, 11.1], "bonds_at_the_saddle": "C–H 1.65 Å", "log10_prefactor": 14.1}, {"step": "CHCHCCHCH* → CHCHCCHC* + H*", "times": "2", "rev-vdW-DF2": [0.1, 0.72, 6.6, 7.8, 8.6], "r²SCAN+rVV10": [0.14, 0.75, 6.3, 7.5, 8.4], "optB88-vdW": [0.15, 0.77, 6.0, 7.3, 8.2], "RPBE": [0.17, 0.8, 5.7, 7.0, 7.9], "bonds_at_the_saddle": "C–H 1.79 Å", "log10_prefactor": 14.1}, {"step": "CHCHCCHC* → CCHCCHC* + H*", "times": "2", "rev-vdW-DF2": [0.12, 0.75, 6.4, 7.6, 8.4], "r²SCAN+rVV10": [0.19, 0.8, 5.8, 7.1, 8.0], "optB88-vdW": [0.17, 0.81, 5.8, 7.1, 8.0], "RPBE": [0.2, 0.84, 5.4, 6.8, 7.8], "bonds_at_the_saddle": "C–H 1.80 Å", "log10_prefactor": 14.2}, {"step": "2 H* → H2*, with no saddle by assumption", "times": "3", "note": "Many starts of H2* fell apart as they relaxed on the learned potential PET-MAD, so the simulation lets it split and rejoin with no saddle, beside any path that has one. DFT didn't test that.", "reaction_energy_eV": {"rev-vdW-DF2": 0.82, "r²SCAN+rVV10": 0.85, "optB88-vdW": 0.79, "RPBE": 0.76}}, {"step": "H2* → H2(g)", "times": "3", "rev-vdW-DF2": [0.26, 0.26, 11.8, 12.2, 12.4], "r²SCAN+rVV10": [0.35, 0.35, 10.9, 11.4, 11.7], "optB88-vdW": [0.2, 0.2, 12.5, 12.7, 12.9], "RPBE": [0.0, 0.0, 13.0, 13.1, 13.1], "log10_prefactor": 14.4}, {"step": "Ni* → Ni(s)", "reaction_energy_eV": {"rev-vdW-DF2": -1.17, "r²SCAN+rVV10": -1.26, "optB88-vdW": -1.11, "RPBE": -1.05}}]}, {"dose": "O2", "sum": "2 CCHCCHC* + 25/2 O2(g) → 10 CO2(g) + 2 H2O(g) + 3 O*", "steps": [{"step": "CCHCCHC* → CCHC* + CHC*", "times": "2", "rev-vdW-DF2": [0.48, 1.47, -1.6, 1.1, 3.0], "r²SCAN+rVV10": [0.52, 1.54, -2.3, 0.5, 2.5], "optB88-vdW": [0.52, 1.48, -1.6, 1.1, 2.9], "RPBE": [0.51, 1.53, -2.2, 0.6, 2.6], "bonds_at_the_saddle": "C–C 2.15 Å", "log10_prefactor": 14.0}, {"step": "CCHC* → CHC* + C*", "times": "2", "rev-vdW-DF2": [0.23, 1.26, 0.3, 2.6, 4.2], "r²SCAN+rVV10": [0.21, 1.19, 1.1, 3.3, 4.8], "optB88-vdW": [0.25, 1.28, 0.1, 2.5, 4.1], "RPBE": [0.34, 1.33, -0.3, 2.1, 3.8], "bonds_at_the_saddle": "C–C 2.03 Å", "log10_prefactor": 13.8}, {"step": "O2(g) → O2*", "times": "25/2", "rev-vdW-DF2": [-1.67, 0.0, 5.2, 5.1, 5.1], "r²SCAN+rVV10": [-1.82, 0.0, 5.2, 5.1, 5.1], "optB88-vdW": [-1.73, 0.0, 5.2, 5.1, 5.1], "RPBE": [-0.91, 0.0, 5.2, 5.1, 5.1]}, {"step": "O2* → 2 O*, with no saddle by assumption", "times": "25/2", "note": "Many starts of O2* fell apart as they relaxed on the learned potential PET-MAD, so the simulation lets it split and rejoin with no saddle, beside any path that has one. DFT didn't test that.", "reaction_energy_eV": {"rev-vdW-DF2": -3.28, "r²SCAN+rVV10": -3.46, "optB88-vdW": -3.27, "RPBE": -3.09}}, {"step": "CHC* + O* → CHCO*", "times": "4", "rev-vdW-DF2": [0.09, 1.81, -5.9, -2.6, -0.2], "r²SCAN+rVV10": [0.19, 1.97, -7.6, -4.0, -1.4], "optB88-vdW": [0.12, 1.82, -6.0, -2.7, -0.3], "RPBE": [-0.1, 1.78, -5.6, -2.3, 0.0], "bonds_at_the_saddle": "C–O 1.85 Å", "log10_prefactor": 13.3}, {"step": "CHCO* → CO* + CH*", "times": "4", "rev-vdW-DF2": [-0.83, 0.31, 10.2, 10.8, 11.2], "r²SCAN+rVV10": [-0.58, 0.49, 8.3, 9.2, 9.8], "optB88-vdW": [-0.88, 0.3, 10.3, 10.9, 11.2], "RPBE": [-0.91, 0.24, 10.9, 11.4, 11.7], "bonds_at_the_saddle": "C–C 1.80 Å", "log10_prefactor": 13.5}, {"step": "CH* + O* → HCO*", "times": "4", "rev-vdW-DF2": [0.52, 1.46, -2.2, 0.5, 2.4], "r²SCAN+rVV10": [0.6, 1.5, -2.7, 0.2, 2.1], "optB88-vdW": [0.49, 1.47, -2.3, 0.4, 2.4], "RPBE": [0.38, 1.47, -2.3, 0.5, 2.4], "bonds_at_the_saddle": "C–O 1.78 Å", "log10_prefactor": 13.4}, {"step": "HCO* → CO* + H*", "times": "4", "rev-vdW-DF2": [-1.26, 0.21, 11.3, 11.7, 11.9], "r²SCAN+rVV10": [-1.22, 0.16, 11.8, 12.1, 12.2], "optB88-vdW": [-1.21, 0.25, 10.9, 11.3, 11.6], "RPBE": [-1.31, 0.22, 11.2, 11.6, 11.8], "bonds_at_the_saddle": "C–H 1.17 Å", "log10_prefactor": 13.5}, {"step": "C* + O* → CO*", "times": "2", "rev-vdW-DF2": [-1.17, 1.65, -4.0, -1.0, 1.2], "r²SCAN+rVV10": [-1.05, 1.74, -5.0, -1.8, 0.5], "optB88-vdW": [-1.19, 1.65, -4.0, -1.0, 1.2], "RPBE": [-1.51, 1.6, -3.4, -0.5, 1.6], "bonds_at_the_saddle": "C–O 1.83 Å", "log10_prefactor": 13.6}, {"step": "CO* + O* → CO2*", "times": "10", "rev-vdW-DF2": [1.13, 1.62, -3.8, -0.8, 1.4], "r²SCAN+rVV10": [1.22, 1.52, -2.7, 0.1, 2.1], "optB88-vdW": [1.07, 1.62, -3.7, -0.7, 1.4], "RPBE": [0.49, 1.59, -3.4, -0.5, 1.6], "bonds_at_the_saddle": "O–C 1.59 Å", "log10_prefactor": 13.5}, {"step": "CO2* → CO2(g)", "times": "10", "rev-vdW-DF2": [0.15, 0.15, 12.5, 12.6, 12.7], "r²SCAN+rVV10": [0.22, 0.22, 11.8, 12.0, 12.2], "optB88-vdW": [0.21, 0.21, 11.9, 12.1, 12.3], "RPBE": [-0.08, 0.0, 13.0, 13.1, 13.1], "log10_prefactor": 14.0}, {"step": "H* + O* → OH*", "times": "4", "rev-vdW-DF2": [0.22, 1.25, 1.0, 3.3, 4.9], "r²SCAN+rVV10": [0.03, 1.3, 0.5, 2.9, 4.5], "optB88-vdW": [0.19, 1.28, 0.8, 3.1, 4.7], "RPBE": [0.18, 1.23, 1.3, 3.5, 5.1], "bonds_at_the_saddle": "O–H 1.32 Å", "log10_prefactor": 14.3}, {"step": "2 OH* → H2O* + O*", "times": "2", "rev-vdW-DF2": [0.25, 0.59, 7.3, 8.3, 9.1], "r²SCAN+rVV10": [0.7, 0.83, 4.8, 6.2, 7.3], "optB88-vdW": [0.26, 0.58, 7.4, 8.4, 9.1], "RPBE": [-0.01, 0.44, 8.9, 9.6, 10.2], "bonds_at_the_saddle": "O–H 1.65 Å, H–O 1.02 Å", "log10_prefactor": 13.5}, {"step": "H2O* → H2O(g)", "times": "2", "rev-vdW-DF2": [0.44, 0.44, 10.6, 11.2, 11.6], "r²SCAN+rVV10": [0.59, 0.59, 9.0, 9.9, 10.5], "optB88-vdW": [0.46, 0.46, 10.4, 11.0, 11.5], "RPBE": [0.05, 0.05, 13.0, 13.1, 13.1], "log10_prefactor": 15.1}]}, {"dose": "H2", "sum": "3 H2(g) + 3 O* → 3 H2O(g)", "steps": [{"step": "H2(g) → H2*", "times": "3", "rev-vdW-DF2": [-0.26, 0.0, 5.8, 5.7, 5.7], "r²SCAN+rVV10": [-0.35, 0.0, 5.8, 5.7, 5.7], "optB88-vdW": [-0.2, 0.0, 5.8, 5.7, 5.7], "RPBE": [0.0, 0.0, 4.2, 4.4, 4.5]}, {"step": "H2* → 2 H*, with no saddle by assumption", "times": "3", "note": "Many starts of H2* fell apart as they relaxed on the learned potential PET-MAD, so the simulation lets it split and rejoin with no saddle, beside any path that has one. DFT didn't test that.", "reaction_energy_eV": {"rev-vdW-DF2": -0.82, "r²SCAN+rVV10": -0.85, "optB88-vdW": -0.79, "RPBE": -0.76}}, {"step": "H* + O* → OH*", "times": "6", "values": "as above"}, {"step": "2 OH* → H2O* + O*", "times": "3", "values": "as above"}, {"step": "H2O* → H2O(g)", "times": "3", "values": "as above"}]}]}, "competing_reactions": {"fastest_steps_of_each_reactant_and_ligand": {"NiCp2*": [{"step": "NiCp2* + O* → Ni(Cp)* + cyclo[CH(O)CHCHCHCH]*", "note": "Its top isn't a converged saddle, but is held where a learned potential's was.", "rev-vdW-DF2": [-0.73, 0.3, 9.1, 9.6, 10.0], "r²SCAN+rVV10": [-0.73, 0.3, 9.2, 9.7, 10.1], "optB88-vdW": [-0.79, 0.28, 9.3, 9.8, 10.2], "RPBE": [-0.46, 0.3, 9.1, 9.7, 10.1], "log10_prefactor": 12.3}, {"step": "NiCp2* → Ni(Cp)* + (Cp)*", "values": "as above"}, {"step": "NiCp2* → Ni(cyclo[CCHCHCHCH])(Cp)* + H*", "rev-vdW-DF2": [-1.88, 0.82, 5.7, 7.0, 7.9], "r²SCAN+rVV10": [-1.97, 0.91, 4.8, 6.2, 7.3], "optB88-vdW": [-1.82, 0.93, 4.6, 6.1, 7.1], "RPBE": [-1.21, 1.05, 3.4, 5.0, 6.2], "bonds_at_the_saddle": "C–H 1.69 Å", "log10_prefactor": 14.2}, {"step": "NiCp2* → NiCp2(g)", "rev-vdW-DF2": [1.74, 1.74, -1.2, 2.0, 4.2], "r²SCAN+rVV10": [1.64, 1.64, 0.0, 2.9, 4.9], "optB88-vdW": [1.64, 1.64, -0.1, 2.9, 4.9], "RPBE": [-0.05, 0.0, 13.0, 13.1, 13.1], "log10_prefactor": 17.3}], "O2*": [{"step": "O2* → 2 O*", "rev-vdW-DF2": [-3.28, 0.04, 12.4, 12.4, 12.5], "r²SCAN+rVV10": [-3.46, 0.01, 12.7, 12.7, 12.7], "optB88-vdW": [-3.27, 0.04, 12.3, 12.4, 12.4], "RPBE": [-3.09, 0.07, 12.0, 12.1, 12.2], "bonds_at_the_saddle": "O–O 1.51 Å", "log10_prefactor": 12.7}, {"step": "O2* → O2(g)", "rev-vdW-DF2": [1.67, 1.67, -0.8, 2.2, 4.2], "r²SCAN+rVV10": [1.82, 1.82, -2.5, 0.8, 3.1], "optB88-vdW": [1.73, 1.73, -1.4, 1.7, 3.8], "RPBE": [0.91, 0.91, 7.3, 8.9, 10.0], "log10_prefactor": 16.9}], "H2*": [{"step": "H2* → 2 H*", "rev-vdW-DF2": [-0.82, 0.07, 13.0, 13.1, 13.1], "r²SCAN+rVV10": [-0.85, 0.07, 13.0, 13.1, 13.1], "optB88-vdW": [-0.79, 0.1, 12.8, 12.9, 12.9], "RPBE": [-0.76, 0.09, 12.9, 13.0, 13.0], "bonds_at_the_saddle": "H–H 1.13 Å", "log10_prefactor": 13.7}, {"step": "H2* → H2(g)", "values": "as above"}], "(Cp)*": [{"step": "(Cp)* → CHCHCHCHCH*", "values": "as above"}, {"step": "(Cp)* → cyclo[CCHCHCHCH]* + H*", "rev-vdW-DF2": [0.67, 1.19, 2.2, 4.2, 5.6], "r²SCAN+rVV10": [0.68, 1.25, 1.6, 3.7, 5.1], "optB88-vdW": [0.72, 1.24, 1.6, 3.7, 5.2], "RPBE": [0.74, 1.28, 1.2, 3.4, 4.9], "bonds_at_the_saddle": "C–H 1.89 Å", "log10_prefactor": 14.7}, {"step": "(Cp)* + O* → cyclo[CCHCHCHCH]* + OH*", "rev-vdW-DF2": [0.9, 1.54, -1.9, 0.7, 2.5], "r²SCAN+rVV10": [0.72, 1.34, 0.2, 2.5, 4.0], "optB88-vdW": [0.9, 1.58, -2.4, 0.3, 2.2], "RPBE": [0.92, 1.59, -2.5, 0.2, 2.2], "bonds_at_the_saddle": "C–H 1.52 Å, H–O 1.18 Å", "log10_prefactor": 14.2}]}, "the_precursor_alone": {"about": "One dose and purge of the precursor on the clean face at 400 °C, in rev-vdW-DF2's simulation.", "gases_given_off_less_taken_up_per_nm2": {"H2(g)": 4.8, "NiCp2(g)": -1.7, "C2H2(g)": 0.012}, "left_on_each_nm2": {"CCHCHC*": 1.9, "CCHCCHC*": 0.88, "CCHC*": 0.85, "CHCCHC*": 0.72}, "one_of_its_routes": "NiCp2(g) → Ni(s) + 2 CCHCCHC* + 3 H2(g)", "steps": [{"step": "NiCp2(g) → NiCp2*", "values": "as above"}, {"step": "NiCp2* → Ni(Cp)* + (Cp)*", "values": "as above"}, {"step": "Ni(Cp)* → Ni* + (Cp)*", "values": "as above"}, {"step": "(Cp)* → CHCHCHCHCH*", "times": "2", "values": "as above"}, {"step": "CHCHCHCHCH* → CHCHCCHCH* + H*", "times": "2", "values": "as above"}, {"step": "CHCHCCHCH* → CHCHCCHC* + H*", "times": "2", "values": "as above"}, {"step": "CHCHCCHC* → CCHCCHC* + H*", "times": "2", "values": "as above"}, {"step": "2 H* → H2*, with no saddle by assumption", "times": "3", "values": "as above"}, {"step": "H2* → H2(g)", "times": "3", "values": "as above"}, {"step": "Ni* → Ni(s)", "values": "as above"}]}, "by_thermodynamics": {"about": "Each reactant's most favourable overall reaction by itself or with the film, whatever its rate, among the calculated solids and this network's gases, by rev-vdW-DF2's free energy at 300 °C.", "NiCp2": {"reaction": "NiCp2(g) → Ni(s) + 15/2 C(s) + 5/2 CH4(g)", "electronic energy, and free energy at 200, 300 and 400 °C with each gas at 1 bar, in eV": {"rev-vdW-DF2": [-5.53, -6.18, -6.31, -6.42], "r²SCAN+rVV10": [-5.37, -6.02, -6.15, -6.26], "optB88-vdW": [-5.64, -6.3, -6.43, -6.54], "RPBE": [-4.35, -5.0, -5.13, -5.24]}, "agreement": "The functionals agree on the sign at 300 °C, where they differ by up to 1.30 eV, or 22% of its mean size."}, "O2": {"reaction": "2 Ni(s) + O2(g) → 2 NiO(s)", "electronic energy, and free energy at 200, 300 and 400 °C with each gas at 1 bar, in eV": {"rev-vdW-DF2": [-2.99, -2.14, -1.96, -1.79], "r²SCAN+rVV10": [-5.02, -4.16, -3.99, -3.82], "optB88-vdW": [-3.4, -2.54, -2.37, -2.2], "RPBE": [-2.08, -1.22, -1.05, -0.88]}, "agreement": "The functionals agree on the sign at 300 °C, where they differ by up to 2.94 eV, or 126% of its mean size."}, "H2": "none"}, "decomposition_in_the_gas": {"method": "Single points in Gaussian bases in our DFT code, on PBE0-D3(BJ) structures, for the single steps that a search with the learned potential OrbMol-v2 found likeliest. Saddles have transition-state theory's rates, and bonds that break without one a ceiling, from rejoining at every collision. The rates are for 10 Pa of the vapour in 100 Pa of N2, and are forward ones alone, so less is lost where the products rejoin. Surfaces, chains and routes of several steps aren't counted, and can be far faster. Against 5 measured rates of silanes' and aluminium alkyls' eliminations at high pressure, the rates were off by a mean factor of 18.1 in ωB97M-V, 19.8 in PBE0-D3(BJ) and 86.0 in r²SCAN-D4. As free-energy barriers, in ωB97M-V, 8 differences between them of over 0.2 eV (0.68 on average) were 29% off, and 100% had the right sign. So ωB97M-V missed our pass mark (tenfold, with differences under 50% off and 85% right in sign). No transition metal's rate was checked, nor the slowing at low pressure. These rates aren't in the simulation.", "NiCp2": {"fastest_at_400_°C": "NiCp2 → NiCp + Cp", "doubts": ["Some of these results are doubtful; see the notes after them."], "log10 of a ceiling on the calculated channels' forward rate per second at 200, 300 and 400 °C": {"ωB97M-V": [-16.3, -10.0, -5.5], "PBE0-D3(BJ)": [-17.3, -10.8, -6.2], "r²SCAN-D4": [-20.6, -13.5, -8.5], "ωB97M(2)": [-19.8, -12.8, -7.9], "CCSD(T)": [-20.6, -13.5, -8.5]}, "notes_on_the_results": {"doubts": ["ωB97M-V's energy of NiCp2 → NiCp + Cp is 38 kJ/mol below CCSD(T)'s 390 (both electronic), so the main value is unsure."]}}, "O2": {"fastest_at_400_°C": "O2 → 2 O", "log10 of a ceiling on the calculated channels' forward rate per second at 200, 300 and 400 °C": {"ωB97M-V": [-48.3, -38.7, -32.0], "PBE0-D3(BJ)": [-49.1, -39.4, -32.5], "r²SCAN-D4": [-51.4, -41.2, -34.1], "ωB97M(2)": [-47.9, -38.4, -31.7], "CCSD(T)": [-45.8, -36.6, -30.2]}}, "H2": {"fastest_at_400_°C": "H2 → 2 H", "log10 of a ceiling on the calculated channels' forward rate per second at 200, 300 and 400 °C": {"ωB97M-V": [-39.8, -31.6, -25.8], "PBE0-D3(BJ)": [-38.0, -30.1, -24.5], "r²SCAN-D4": [-39.4, -31.3, -25.6], "ωB97M(2)": [-39.8, -31.6, -25.8], "CCSD(T)": [-40.2, -31.9, -26.1]}}}}, "simulated_growth": {"about": "Simulated every 25 °C. Growth is the metal's atoms a nm² in the last cycle, and counts from 0.15. It's unlimited, as in chemical vapour deposition, if it's over 30 or if a dose of the precursor by itself still deposits over a quarter as much after 200 to 1,900 s of it, on the shared steps, which lack any traps or routes that this cycle's add. That deposit may then still be changing, by tenfold or more. What one reactant deposits otherwise is named at about that share, and etching is a net loss of the metal. Such rates assume an endless supply of gas. Self-limited growth needn't be saturated, since the cycle may clear the residues that stop a reactant by itself. A window is where growth is self-limited, the metal's share of the deposit is within 9 at.% of the film's, the precursor doesn't go on depositing with its residues, and no foreign solid is named. One is named only if it's favoured at the end of every dose (in unlimited growth, of the precursor's), among the elements and the incomplete set of compounds, nearly all binary, that were calculated. The face also has to hold over one atom a nm² of each of its foreign elements, even if only in whole ligands, so a solid may be favoured within a window too. Of several, the one that gains most for each of its atoms is named, though another may be more stable. Where the cycles swing, and no solid passes that test in all of them, one that passes it in over half of them is named. All four functionals put every checked deposition from a halide, a carbonyl or RuO4 too far uphill, by about half of its enthalpy's mean size, so a lack of growth, or etching, may be false even where they agree.", "doubt": "With no Hubbard U, rev-vdW-DF2 forms NiO from its elements with a static energy of -1.50 eV, 40% less in size than r²SCAN+rVV10's -2.51, so it may miss an oxide. The precursor's carbon has no sink in the model's main runs, so any that stays shuts the face, and limits the growth by assumption. A lack of deposition by the precursor alone, or a window's upper end, is therefore no sign that it's stable. In the other limit, if its carbon can also become graphite with no barrier, which may be too easy, the precursor alone first goes on depositing at 275 °C in rev-vdW-DF2. Only bare C atoms and chains become graphite, so any other fragments can jam the face, and delay that by over 100 K. NiO leaves as fast as its vapour pressure in the model allows at 550 to 650 °C in RPBE. That rate is an upper bound, and the pressure can be several powers of ten off, so any etching, onset or end of growth there is unsure. At 100 °C in rev-vdW-DF2; 175 °C in r²SCAN+rVV10; 125 to 150 °C in optB88-vdW the cycles don't settle, but swing, and their mean is given. Such swings need the model's uniform layer, and may not be real.", "rev-vdW-DF2": {"outcomes": {"50 °C": "self-limited growth, with solid C favoured", "75 to 100 °C": "self-limited growth", "125 to 200 °C": "self-limited growth, with solid C favoured", "225 to 650 °C": "self-limited growth"}, "°C": [100, 150, 200, 250, 300, 350, 400], "Ni in a cycle": [0.21, 0.86, 1.7, 1.7, 1.7, 1.7], "Ni from the precursor alone, with no sink for its carbon": [0, 0, 0, 0, 0, 0, 0], "Ni from the precursor alone, if its residues can form solids, and its carbon graphite, with no barrier": [0, 0, 0, 0, 2.0, 6.4, 100], "where_the_layer_swings_from_cycle_to_cycle_so_that_the_last_ones'_mean_is_given": "100 °C", "C left in broken ligands by its first dose": [15, 16, 16, 17, 17, 17, 17]}, "r²SCAN+rVV10": {"outcomes": {"50 °C": "self-limited growth, with solid C favoured", "75 to 175 °C": "self-limited growth", "200 to 225 °C": "self-limited growth, with solid C favoured", "250 to 650 °C": "self-limited growth"}, "°C": [100, 150, 200, 250, 300, 350, 400], "Ni in a cycle": [0.81, 1.7, 1.7, 1.7, 1.7], "Ni from the precursor alone, with no sink for its carbon": [0.0055, 0, 0, 0, 0, 0, 0], "Ni from the precursor alone, if its residues can form solids, and its carbon graphite, with no barrier": [0.0056, 0, 0, 1.1, 3.1, 33, 460], "where_the_layer_swings_from_cycle_to_cycle_so_that_the_last_ones'_mean_is_given": "175 °C", "C left in broken ligands by its first dose": [13, 16, 17, 17, 17, 17, 17]}, "optB88-vdW": {"outcomes": {"50 to 100 °C": "self-limited growth, with solid C favoured", "125 °C": "self-limited growth", "150 to 225 °C": "self-limited growth, with solid C favoured", "250 to 650 °C": "self-limited growth"}, "°C": [100, 150, 200, 250, 300, 350, 400], "Ni in a cycle": [2.1, 0.6, 1.0, 1.6, 1.6, 1.7, 1.7], "Ni from the precursor alone, with no sink for its carbon": [0, 0, 0, 0, 0, 0, 0], "Ni from the precursor alone, if its residues can form solids, and its carbon graphite, with no barrier": [0, 0, 0, 0, 1.9, 6.5, 92], "still_changing_in_the_last_cycle": "50 °C", "where_the_layer_swings_from_cycle_to_cycle_so_that_the_last_ones'_mean_is_given": "125 to 150 °C", "C left in broken ligands by its first dose": [14, 16, 16, 16, 16, 17, 17]}, "RPBE": {"outcomes": {"50 to 575 °C": "no growth of Ni", "600 to 650 °C": "etching"}, "°C": [100, 150, 200, 250, 300, 350, 400], "Ni in a cycle": [0, 0, 0, 0, 0, 0, 0], "Ni from the precursor alone, with no sink for its carbon": [0, 0, 0, 0, 0, 0, 0], "Ni from the precursor alone, if its residues can form solids, and its carbon graphite, with no barrier": [0, 0, 0, 0, 0, 0, 0], "C left in broken ligands by its first dose": [0, 0, 0, 0, 0, 0, 0], "at_400_°C_where_the_cycles_give_no_growth": {"left_on_each_nm2": {}, "most_limiting_step": "NiCp2* → Ni(Cp)* + (Cp)*, in the dose and purge of NiCp2. Its barrier on the bare face is 0.67 eV. Made ten times faster both ways, it raises the growth a few cycles later from 4.7e-06 to 5.6e-05, the most of 36 tried that pile up no residue. Over the last 20 of 200 more cycles the mean growth is 5.6e-05 with that haste, and 4.7e-06 without."}}, "rev-vdW-DF2, if every adsorbate crowds every other": {"50 to 75 °C": "no growth of Ni, with solid NiO favoured", "100 °C": "no growth of Ni, with solid C favoured", "125 to 225 °C": "self-limited growth, with solid C favoured", "250 to 650 °C": "self-limited growth"}}, "one_simulated_cycle": {"about": "Cycle 3 of rev-vdW-DF2's simulation at 300 °C, on each nm². Only the largest amounts are given.", "doses": [{"dose": "NiCp2", "gases_given_off_less_taken_up": {"H2(g)": 4.7, "NiCp2(g)": -1.7, "CpH(g)": 0.025}, "left_after_its_purge": {"CCHCCHC*": 1.2, "CHCCHC*": 1.1, "CCHCHC*": 0.96, "CCHC*": 0.77}}, {"dose": "O2", "gases_given_off_less_taken_up": {"O2(g)": -23, "CO2(g)": 17, "H2O(g)": 3.5, "H2(g)": 0.23}, "left_after_its_purge": {"O*": 9.5}}, {"dose": "H2", "gases_given_off_less_taken_up": {"H2(g)": -9.5, "H2O(g)": 9.5}, "left_after_its_purge": {}}]}, "simulated_window_up_to_400_°C": {"rev-vdW-DF2": "75 to 100 and 225 to 400 °C", "r²SCAN+rVV10": "75 to 175 and 250 to 400 °C", "optB88-vdW": "125 and 250 to 400 °C", "RPBE": "none", "agreement": "The functionals disagree on whether there is one.", "rev-vdW-DF2, if every adsorbate crowds every other": "250 to 400 °C", "what the precursor's own deposition leaves of each window if its carbon can also become graphite with no barrier": {"rev-vdW-DF2": "75 to 100 and 225 to 250 °C", "r²SCAN+rVV10": "75 to 175 °C", "optB88-vdW": "125 and 250 °C"}, "caveat": "Within rev-vdW-DF2's window, a long dose of the precursor by itself favours solid C. It might go on decomposing on that solid, which the model can't show, so a real window may end far lower.", "solids_within_a_cycle": "At 300 °C rev-vdW-DF2 favours solid C after NiCp2, by 0.99 eV an atom; and NiO after O2, by 0.41 eV an atom. The model keeps such atoms on top, for another dose to remove, so a real film may be less pure, or that solid.", "self-limited growth, without the window's other conditions": {"rev-vdW-DF2": "50 to 400 °C", "r²SCAN+rVV10": "50 to 400 °C", "optB88-vdW": "50 to 400 °C", "RPBE": "none"}}}